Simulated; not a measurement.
{"step": "AlH3Cl* + MoCl4* → MoHCl4* + AlH2Cl*", "face": "Mo(110)", "about": "Part of a network of reactions for the thermal atomic layer deposition of Mo on itself. The slab was cut from the crystal at rev-vdW-DF2's lattice (a = 3.149 Å), and is 6.7 Å thick, with its lowest 50% of atoms held. In rev-vdW-DF2's tests of this slab with Cl, CO and an adatom, a finer k-mesh than the energies' moved an energy of adsorption by up to 0.03 eV (1.5%), a wider cell (where the site was the same) by 0.02 eV (0.8%), and more held layers by 0.02 eV (0.9%), where the percentages are of those energies' mean size. ", "method": "Plane-wave PAW DFT in our DFT code. rev-vdW-DF2 made the structures and vibrations, from starts that learned potentials proposed, and r²SCAN+rVV10, optB88-vdW and RPBE are single points on those structures. optB88-vdW is close kin to rev-vdW-DF2, so their agreement shows little, and RPBE has no dispersion, so it binds large fragments too weakly. A star marks what is adsorbed. Each fragment is alone in its cell on a clean face, where a film that grows is crowded and rough. Energies are electronic, with no zero-point energy unless they say so. The slab is Mo64, with its lowest 32 atoms held, in a cell of 1.12 nm² by 25 Å, with a dipole correction. Its k-mesh is 2×2 shifted for structures and 3×3 for energies, which are extrapolated from a Gaussian smearing of 0.2 eV. Each energy had a search for lower electronic states. rev-vdW-DF2's also tested for a magnet, and the other methods have spin only where it found one. Reactants and products are each at their lowest found, and apart, from runs that aren't among those timed here. For a metal complex that any cycle doses, a whole silane, H2, O2, O3 and N2O, that is only among the forms in which it lands from the gas.", "search": "The learned potential PET-MAD began 36 scans and 80 guesses with the bonds half made, and refined the lowest.", "known_errors": ["Against 9 binding energies of H, O and small molecules on Ru, Rh and Ir, derived from measurements, the mean absolute error was 0.33 eV (29% of the mean size) in rev-vdW-DF2, 0.49 (43%) in r²SCAN+rVV10, 0.33 (29%) in optB88-vdW and 0.29 (25%) in RPBE. In rev-vdW-DF2, all of them were too strong. RPBE's error is mostly that of NH₃ and two alkanes, which it binds too weakly or not at all. In rev-vdW-DF2, 7 differences between them of over 0.2 eV (0.61 on average) were 25% off, and 100% had the right sign. So rev-vdW-DF2 missed our pass mark (0.2 eV and 25%, with differences under 50% off and 85% right in sign). Trends between faces are barely tested. No measured case had a halogen, a precursor or a large ligand, or was on Mo or a compound.", "In all 26 whole reactions that were checked against tabulated enthalpies (of metal halides, carbonyls and RuO₄), all four methods put the way from the gaseous precursor to the film too far uphill, by a mean 1.6 to 1.9 eV a molecule (47% to 57% of the mean size). Their spread doesn't show this error, and how it's shared among the steps is unknown.", "A random 162 steps were searched again on PET-MAD alone, about three times as hard and from another seed. In rev-vdW-DF2 its top was over 0.1 eV lower (about 14% of a typical barrier) in 24, and that much higher in 11. Only 10 of the lower ones were converged saddles that lead to the products, and those were at most 0.5 eV lower.", "As a test of the program alone, VASP made r²SCAN+rVV10 single points on the same structures for 1099 steps of smaller fragments without spin. Its barriers differed from our DFT code's by a mean 0.004 eV (0.6% of their mean size), and by at most 0.03."], "outcome": "Its barrier is unknown, which doesn't show that the step is slow. The search with the potential found no path from these reactants to these products.", "reaction_energy_eV": {"rev-vdW-DF2": 0.58, "r²SCAN+rVV10": 0.59, "optB88-vdW": 0.6, "RPBE": 0.68, "range": "0.10 eV, 16% of their mean size (0.02 eV without RPBE)", "signs": "agree"}, "doubts": ["Some of these results are doubtful; see the notes after them."], "notes_on_the_results": {"doubts": ["AlH3Cl* is 0.12 eV higher in rev-vdW-DF2 in the lowest pose found with no bond past the usual limit."]}, "run_times": ["a search for a fragment's poses with the learned potential PET-MAD (69 atoms): 248 s on 16 vCPUs (Intel Xeon).", "a search for a step's saddles with the learned potential PET-MAD (74 atoms): 1,022 s on 16 vCPUs (AMD EPYC)."]}